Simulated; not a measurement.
{"formula": "SiO2", "space_group": "P6_222", "property": "Seebeck coefficient against doping and temperature", "of": {"carriers": "holes"}, "method": {"name": "Boltzmann equation at a constant relaxation time, on HSE06's bands with spin–orbit coupling, as our own script fitted them to its levels and r²SCAN's", "program": "The DFT code and BoltzTraP2 26.3.1"}, "notes": ["BoltzTraP2 interpolated the bands from 103 k-points that symmetry leaves distinct, and misses further points near the edges by about 2 meV.", "Each mass is that of one parabolic band with as many holes and the same conductivity or Seebeck coefficient.", "The values without an axis are for grains of all orientations side by side.", "While one sign of carrier conducts, the coefficient depends on how the relaxation time changes with energy, and not on its length. The second set of values has scattering in proportion to the density of states, which in doped crystals missed measurements by more, nearly always falling short, and sometimes had the wrong sign.", "Doping only moves the Fermi level in the static crystal's bands, which is crude at 10²¹ per cm³. Phonon drag and polarons are left out, and whether the crystal can be so doped or so heated isn't calculated.", "The remaining notes are on the crystal's structure and ground state.", "A real form can lie above another if it is made at high pressure or temperature. DFT can also misrank two forms, as r²SCAN puts rutile above anatase, and hcp Co above bcc.", "The gap in r²SCAN is typically 20 to 30% too narrow, by our tests."], "caution": "Some of these results are doubtful; see the notes after them.", "values": {"net_doping_per_cm3": [1e+18, 1e+19, 1e+20, 1e+21], "seebeck_coefficient_microvolt_per_K": {"300 K": [782, 583, 387, 200], "600 K": [848, 650, 452, 254], "900 K": [874, 676, 478, 279]}, "seebeck_coefficient_with_scattering_by_density_of_states_microvolt_per_K": {"300 K": [686, 488, 297, 147], "600 K": [831, 633, 436, 250], "900 K": [877, 679, 481, 286]}, "seebeck_coefficient_by_axis_microvolt_per_K": {"a": {"300 K": [770, 572, 375, 189], "600 K": [844, 646, 448, 252], "900 K": [876, 678, 480, 282]}, "c": {"300 K": [793, 595, 398, 210], "600 K": [852, 653, 455, 256], "900 K": [873, 674, 476, 276]}}, "conductivity_over_relaxation_time_1e18_per_ohm_m_s": {"300 K": [0.0082, 0.082, 0.81, 7.7], "600 K": [0.0067, 0.067, 0.67, 6.5], "900 K": [0.006, 0.06, 0.59, 5.8]}, "conductivity_over_relaxation_time_by_axis_1e18_per_ohm_m_s": {"a": {"300 K": [0.0062, 0.062, 0.61, 5.6], "600 K": [0.0047, 0.047, 0.47, 4.5], "900 K": [0.0042, 0.042, 0.42, 4.1]}, "c": {"300 K": [0.012, 0.12, 1.2, 12], "600 K": [0.011, 0.11, 1.1, 10], "900 K": [0.0095, 0.095, 0.95, 9.3]}}, "fermi_level_below_the_valence_band_top_eV": {"300 K": [-0.16, -0.1, -0.04, 0.03], "600 K": [-0.39, -0.27, -0.15, -0.02], "900 K": [-0.63, -0.45, -0.27, -0.08]}, "conductivity_mass_in_electron_masses": {"300 K": [3.4, 3.4, 3.5, 3.7], "600 K": [4.2, 4.2, 4.2, 4.3], "900 K": [4.7, 4.7, 4.7, 4.8]}, "seebeck_mass_in_electron_masses": {"300 K": [9.3, 9.3, 9.4, 9.6], "600 K": [7.8, 7.8, 7.8, 7.6], "900 K": [6.4, 6.4, 6.4, 6.2]}, "highest_power_factor_over_relaxation_time_1e10_W_per_m_K2_s": {"300 K": 31, "600 K": 42, "900 K": 45}, "doping_at_that_power_factor_per_cm3": {"300 K": 1e+21, "600 K": 1e+21, "900 K": 1e+21}, "seebeck_coefficient_at_that_power_factor_microvolt_per_K": {"300 K": 200, "600 K": 254, "900 K": 279}, "gap_of_these_bands_eV": 7.49}, "structure": {"cell": {"a": 5.06, "c": 5.54}, "sites": [["Si", "3c", 0.5, 0, 0], ["O", "6j", 0.2083, 0.4166, 0.5]], "relaxed_in": "r²SCAN", "starting_structure": "a measured one from the Crystallography Open Database"}, "ground_state": {"method": "r²SCAN", "program": "dft", "energy_above_hull_meV_per_atom": 10, "magnetic_order": "none"}, "notes_on_the_results": {"notes": ["The bands are r²SCAN's, corrected by a fit to HSE06's own levels at 60 k-points. Near the edges the fit misses a point that is left out of it by about 1 meV, on average.", "The bands have a gap of 7.49 eV, against a gap of 6.29 eV in r²SCAN with spin–orbit coupling.", "Within 0.3 eV of their top, the valence bands have maxima at A (one valley, shared by 2 bands) and at M (3 valleys, 0.02 eV lower). Valleys with a barrier of under 15 meV between them count as one.", "The highest power factor is sought among the dopings of 10¹⁷ to 10²¹ per cm³ that give the coefficient the carriers' own sign, and leave the Fermi level within 0.5 eV of the gap. At 300, 600 and 900 K it is still rising at one of those limits.", "The remaining notes are on the crystal's structure and ground state.", "The crystal lies 10 meV per atom above another structure of this formula, a measured one (COD 9005017) in space group P3_221."], "on_the_method": {"known_error": "In our only tests with gaps over 1 eV in r²SCAN, on three oxides and TiCoSb, whose gaps reach 2.2 eV, it fell short of all 14 measured coefficients, typically by a third."}}, "run_times": {"this_property": ["r²SCAN+SOC single point with band energies, 2 runs (9 atoms, 100 k-points): 7 s (bands at 40 k-points) and 14 s (bands at 95 k-points) on 16 vCPUs (AMD EPYC).", "r²SCAN+SOC single point with band energies, 2 runs (9 atoms, 100 k-points, bands at 12 k-points): 13 to 15 s each on 4 vCPUs (AMD EPYC).", "Gaussian-process model of a hybrid's correction to the bands, 3 runs: 1 to 2 s each on 4 vCPUs (AMD EPYC), summing to 5 s.", "HSE06+SOC single point with band energies, 2 runs (9 atoms, 4×4×4 k-mesh, light settings): 57 s (bands at 20 k-points) and 79 s (bands at 28 k-points) on 16 vCPUs (AMD EPYC).", "BoltzTraP2, band interpolation and Boltzmann transport (9 atoms, 12 bands, 103 irreducible k-points): 7 s on 4 vCPUs (AMD EPYC).", "BoltzTraP2, band interpolation and search for valleys (9 atoms, 12 bands, 103 irreducible k-points): 3 s on 4 vCPUs (AMD EPYC).", "Together these used 45 vCPU-minutes."]}}